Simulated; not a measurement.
{"material": "ZrO2 with Mg on 3.12% of the cation sites and compensating vacancies on 1.56% of the O sites, as a (001) film at +3% biaxial strain", "series": ["Fluorite oxides with 1 Mg on cation sites and 1 anion vacancy, in a cell of 32 formula units, as a (001) film at +3% strain: the host changes", "ZrO2 with 1 X on cation sites and 1 anion vacancy, in a cell of 32 formula units, as a (001) film at +3% strain: the element X changes", "ZrO2 with 1 Mg on cation sites and 1 anion vacancy, in a cell of 32 formula units, as a (001) film: the strain changes"], "method": "Plane-wave PAW DFT in our DFT code, with static nuclei, in a neutral periodic cell of 32 formula units, Zr31MgO63. Structures were searched with the learned potential PET-MAD, which also proposed the steps, and relaxed on r²SCAN+rVV10's forces at the k-point (¼, ¼, ¼). Values in r²SCAN, PBEsol and LDA are each relaxed again in that functional, on its own lattice, and HSE06's are single points on the r²SCAN+rVV10 structures. Energies, gaps and charges are taken on four k-points that include Γ, after a search for lower electronic states, which also tries spin in the main method, and in the others if the gap is narrow. A gap is between the last filled and the first empty level there, a defect's included. The smooth cutoff is centred at 570 eV, or 510 eV in HSE06. The film is a bulk cell with no surfaces, whose plane is held at this strain from the same composition's stress-free polar phase (positive is tensile). It can stretch and shear out of that plane. The polar phase's long axis is a, its polar and spacer layers alternate along b, and its polar axis is c. Space groups are those of the pure oxides. Each phase was tested for a plateau by relaxing its atoms further, towards 0.001 eV/Å, and then its cell if they moved, and any fall of over 0.5 meV per formula unit was kept. The cations are in one fixed quasi-random arrangement. Coordinations are Hoppe's effective ones, with their weighted bond lengths. PET-MAD tried each compensating vacancy or guest anion on each site in turn, separately in each stress-free phase. The search for the tetragonal phase leans against forms in which Hf and Zr lose their eighth bond, and of two searches for a sevenfold phase, one that keeps it whole is preferred to one that half collapses. Each rival phase is clamped to the same plane, in the lowest of the orientations that fit it best. The polar phase has the film's named orientation, and is listed again in its own lowest one, which is the fair match for its rivals. Lattices are in the first one's axes. The orientations that are tried follow the pure phase's shape and symmetry, so with dopants or vacancies an untried one can lie lower. The other methods keep the main one's orientations, which needn't be their lowest, as the functionals differ in how far they favour a denser one. A phase that wasn't found may last in an orientation that fits less well. Two cells' levels are lined up by the mean electrostatic potential at their O atoms. There is no vibrational, surface or interface energy.", "known_errors": ["The checks against measurements give mean differences, for r²SCAN+rVV10 unless another method is named. Our marks were set beforehand. A value's is in brackets, and changes between compositions or stresses have to be within 50% of their size, with 80% going the right way.", "The polar phase's lattice constants, against measured ones of HfO2 with Ce, Y or Zr and of ZrO2: 0.6% off on 16 values (mark 1%). This met our marks.", "The HSE06 gap, against a film of Hf0.5Zr0.5O2: 6% too high on 1 value (mark 10%). This met our marks.", "The tetragonal phase's energy over the monoclinic's at 0 K, against the heats of that change in hot HfO2 and ZrO2: 28% too high on 2 values (mark 30%); the change is 98% off. This missed our marks.", "Whether the dopants with which one lab found a high remanent polarisation (Y, La, Sr, Ba, Nd, Sm and Er) favour polar over monoclinic HfO2, at 6.25%, more than those with a low one (Al, Ga, In, Mg, Co and Ni): 42 of 42 pairs go the right way. This met our marks. The order within either group wasn't tested.", "Which way HfO2's phases move with more Y, Sr, Ba, Mg or Ce, against experiment: 5 of 6 go the right way. This met our marks. The wrong one is Mg's.", "Other dopants weren't checked, nor the effects of vacancies or strain.", "VASP's r²SCAN+rVV10 differs by 6% on 23 energies (of 36 meV per formula unit on average).", "In undoped crystals, on 33 energies (of 47 meV per formula unit on average), the differences from the RPA are 6% for r²SCAN+rVV10, 33% for r²SCAN, 13% for PBEsol, 35% for LDA and 50% for HSE06.", "A doped cell's stress-free phases are searched twice, the second time harder. So a lower form may remain.", "Another quasi-random arrangement of the dopants changed 84 energies between phases by 24% on average, and 28 meV per formula unit at most."], "energy_over_the_polar_phase_meV_per_formula_unit": {"monoclinic (P2₁/c)": {"r²SCAN+rVV10": -94.5, "r²SCAN": -106.3, "PBEsol": -110.9, "LDA": -103.0, "HSE06": -122.3, "methods_agree_on_the_sign": "yes"}, "antipolar orthorhombic (Pbca)": {"r²SCAN+rVV10": -23.5, "r²SCAN": -13.7, "PBEsol": -21.5, "LDA": -28.2, "HSE06": -8.9, "methods_agree_on_the_sign": "yes"}, "best-oriented polar": {"r²SCAN+rVV10": -22.7, "r²SCAN": -22.1, "PBEsol": -21.1, "LDA": -21.4, "HSE06": -23.2, "methods_agree_on_the_sign": "yes"}}, "lowest_of_these": {"r²SCAN+rVV10": "monoclinic", "r²SCAN": "monoclinic", "PBEsol": "monoclinic", "LDA": "monoclinic", "HSE06": "monoclinic"}, "changes": {"from": "ZrO2 with Mg on 3.12% of the cation sites and compensating vacancies on 1.56% of the O sites, as a (001) film at 0% biaxial strain", "the monoclinic (P2₁/c) phase's energy over that of the polar phase in the film's named orientation, in meV per formula unit": {"r²SCAN+rVV10": -66.5, "r²SCAN": -65.0, "PBEsol": -66.2, "LDA": -70.3, "HSE06": -70.8, "methods_agree_on_the_sign": "yes"}, "the antipolar orthorhombic (Pbca) phase's energy over that of the polar phase in the film's named orientation, in meV per formula unit": {"r²SCAN+rVV10": -14.2, "r²SCAN": -8.3, "PBEsol": -14.3, "LDA": -18.8, "HSE06": -5.8, "methods_agree_on_the_sign": "yes"}, "the best-oriented polar phase's energy over that of the polar phase in the film's named orientation, in meV per formula unit": {"r²SCAN+rVV10": -22.7, "r²SCAN": -22.1, "PBEsol": -21.1, "LDA": -21.4, "HSE06": -23.2, "methods_agree_on_the_sign": "yes"}, "the polar phase's gap, in eV": {"r²SCAN+rVV10": -0.02, "r²SCAN": 0.04, "PBEsol": 0.01, "LDA": -0.03, "HSE06": 0.0, "methods_agree_on_the_sign": "too close to tell"}, "the polar phase's last filled and first empty levels, in eV": {"HSE06": [-0.06, -0.06]}}, "phases": {"polar orthorhombic (Pca2₁)": {"search": "PET-MAD relaxed 17 starts, of which 17 kept this phase, and r²SCAN+rVV10 refined 1.", "r²SCAN+rVV10": {"a_b_c_A": [5.419, 5.21, 5.014], "angles_deg": [90.0, 89.7, 90.0], "volume_per_cation_site_A3": 35.39, "by_element": {"Mg": {"coordination": 5.0, "bond_A": 2.08, "bader_charge_e": 1.76}, "Zr": {"coordination": 6.3, "bond_A": 2.152, "bader_charge_e": 2.69}, "O": {"coordination": 3.2, "bond_A": 2.151, "bader_charge_e": -1.35}}, "mean_anion_shifts_from_fluorite_A": {"tetragonal_along_a": 0.394, "polar_along_c": 0.225, "antipolar_along_c": 0.245}, "mean_stress_in_the_plane_GPa": 10.4, "rms_shift_from_the_pure_phase_A": 0.13}, "r²SCAN": {"a_b_c_A": [5.435, 5.222, 5.036], "angles_deg": [90.1, 89.1, 90.0]}, "PBEsol": {"a_b_c_A": [5.405, 5.2, 4.998], "angles_deg": [90.0, 89.7, 90.0]}, "LDA": {"a_b_c_A": [5.359, 5.165, 4.949], "angles_deg": [90.0, 89.8, 90.0]}, "gap_eV": {"r²SCAN+rVV10": 3.98, "r²SCAN": 4.1, "PBEsol": 3.6, "LDA": 3.53, "HSE06": 5.14}, "lowest_sites_found": [{"what": "anion vacancy", "bonded_sites": ["Mg", "Zr", "Zr"], "nearest_dopant_A": 2.1}]}, "monoclinic (P2₁/c)": {"search": "PET-MAD relaxed 18 starts, of which 18 kept this phase, and r²SCAN+rVV10 refined 2.", "r²SCAN+rVV10": {"a_b_c_A": [5.419, 5.21, 5.112], "angles_deg": [90.2, 99.5, 90.0], "volume_per_cation_site_A3": 35.59, "by_element": {"Mg": {"coordination": 5.6, "bond_A": 2.122, "bader_charge_e": 1.77}, "Zr": {"coordination": 6.6, "bond_A": 2.143, "bader_charge_e": 2.68}, "O": {"coordination": 3.4, "bond_A": 2.145, "bader_charge_e": -1.35}}, "mean_stress_in_the_plane_GPa": 3.9}, "r²SCAN": {"a_b_c_A": [5.435, 5.222, 5.126], "angles_deg": [90.2, 99.5, 90.0]}, "PBEsol": {"a_b_c_A": [5.405, 5.2, 5.105], "angles_deg": [90.2, 99.8, 90.0]}, "LDA": {"a_b_c_A": [5.359, 5.165, 5.066], "angles_deg": [90.2, 99.9, 90.0]}, "gap_eV": {"r²SCAN+rVV10": 4.0, "r²SCAN": 4.06, "PBEsol": 3.58, "LDA": 3.53, "HSE06": 5.11}, "last_filled_and_first_empty_levels'_shifts_from_the_polar_phase_eV": {"HSE06": [0.01, -0.02]}, "lowest_sites_found": [{"what": "anion vacancy", "bonded_sites": ["Mg", "Zr", "Zr"], "nearest_dopant_A": 2.0}]}, "antipolar orthorhombic (Pbca)": {"search": "PET-MAD relaxed 17 starts, of which 17 kept this phase, and r²SCAN+rVV10 refined 1.", "r²SCAN+rVV10": {"a_b_c_A": [5.419, 5.21, 4.911], "angles_deg": [90.0, 89.6, 90.0], "volume_per_cation_site_A3": 34.66, "by_element": {"Mg": {"coordination": 5.6, "bond_A": 2.161, "bader_charge_e": 1.77}, "Zr": {"coordination": 6.7, "bond_A": 2.164, "bader_charge_e": 2.69}, "O": {"coordination": 3.4, "bond_A": 2.161, "bader_charge_e": -1.35}}, "mean_stress_in_the_plane_GPa": 9.9}, "r²SCAN": {"a_b_c_A": [5.435, 5.222, 4.927], "angles_deg": [90.1, 89.6, 90.0]}, "PBEsol": {"a_b_c_A": [5.405, 5.2, 4.9], "angles_deg": [90.0, 89.6, 90.0]}, "LDA": {"a_b_c_A": [5.359, 5.165, 4.86], "angles_deg": [90.0, 89.6, 90.0]}, "gap_eV": {"r²SCAN+rVV10": 4.11, "r²SCAN": 4.15, "PBEsol": 3.6, "LDA": 3.59, "HSE06": 5.23}, "last_filled_and_first_empty_levels'_shifts_from_the_polar_phase_eV": {"HSE06": [-0.05, 0.04]}, "lowest_sites_found": [{"what": "anion vacancy", "bonded_sites": ["Mg", "Zr", "Zr"], "nearest_dopant_A": 2.0}]}, "tetragonal (P4₂/nmc)": {"search": "PET-MAD relaxed 1 start, of which 0 kept this phase, and r²SCAN+rVV10 refined 1.", "not_found": "In r²SCAN+rVV10 it relaxed to a structure nearer to the monoclinic phase. It ended 0.09 Å rms from the pure monoclinic phase, with 0 atoms over 0.7 Å from its sites, and 10% of the way to the tetragonal phase. That end lies at -94.5 meV per formula unit from the polar phase."}, "best-oriented polar": {"search": "PET-MAD relaxed 18 starts, of which 18 kept this phase, and r²SCAN+rVV10 refined 1.", "r²SCAN+rVV10": {"a_b_c_A": [5.419, 5.21, 4.972], "angles_deg": [89.9, 89.7, 90.0], "volume_per_cation_site_A3": 35.09, "by_element": {"Mg": {"coordination": 5.0, "bond_A": 2.089, "bader_charge_e": 1.76}, "Zr": {"coordination": 6.4, "bond_A": 2.15, "bader_charge_e": 2.69}, "O": {"coordination": 3.3, "bond_A": 2.149, "bader_charge_e": -1.35}}, "mean_stress_in_the_plane_GPa": 8.2}, "r²SCAN": {"a_b_c_A": [5.435, 5.222, 4.991], "angles_deg": [90.0, 89.7, 90.0]}, "PBEsol": {"a_b_c_A": [5.405, 5.2, 4.958], "angles_deg": [89.9, 89.7, 90.0]}, "LDA": {"a_b_c_A": [5.359, 5.165, 4.913], "angles_deg": [89.9, 89.7, 90.0]}, "gap_eV": {"r²SCAN+rVV10": 4.05, "r²SCAN": 4.14, "PBEsol": 3.64, "LDA": 3.59, "HSE06": 5.2}, "last_filled_and_first_empty_levels'_shifts_from_the_polar_phase_eV": {"HSE06": [-0.02, 0.05]}}, "non-polar orthorhombic (Pbcn)": {"not_found": "It wasn't found without stress, so it wasn't tried as a film."}}, "r²SCAN+rVV10_structure_of_the_polar_phase": {"cell_A": [[10.838, 0.0, 0.0], [0.0, 10.421, 0.0], [0.054, -0.005, 10.027]], "fractional_positions": {"Mg": "0.0406 0.0267 0.0228", "Zr": "0.0138 0.0056 0.4995; 0.9866 0.2389 0.2457; 0.9863 0.2406 0.7528; 0.0158 0.5068 0.0045; 0.0165 0.5001 0.4948; 0.9861 0.7453 0.2478; 0.9891 0.7319 0.7311; 0.2345 0.0053 0.2523; 0.2285 0.0060 0.7562; 0.2637 0.2436 0.9978; 0.2636 0.2413 0.5012; 0.2364 0.5081 0.2484; 0.2341 0.5055 0.7506; 0.2613 0.7486 0.9997; 0.2661 0.7454 0.5006; 0.5145 0.0084 0.9986; 0.5156 0.0085 0.4977; 0.4843 0.2433 0.2503; 0.4847 0.2422 0.7470; 0.5094 0.5027 0.0020; 0.5142 0.5062 0.5018; 0.4840 0.7426 0.2503; 0.4830 0.7449 0.7495; 0.7407 0.0090 0.2424; 0.7361 0.0098 0.7455; 0.7661 0.2438 0.9990; 0.7666 0.2441 0.4986; 0.7361 0.5030 0.2521; 0.7350 0.5074 0.7515; 0.7447 0.7393 0.0089; 0.7620 0.7450 0.4986", "O": "0.1488 0.1458 0.1331; 0.1072 0.1388 0.3780; 0.1409 0.1356 0.6262; 0.1124 0.1502 0.8779; 0.0698 0.4068 0.1743; 0.1826 0.4041 0.4229; 0.0698 0.4038 0.6713; 0.1827 0.4103 0.9258; 0.1412 0.6407 0.1228; 0.1069 0.6371 0.3725; 0.1396 0.6391 0.6226; 0.0992 0.6408 0.8724; 0.0731 0.9045 0.1828; 0.1827 0.9062 0.4288; 0.0658 0.9030 0.6750; 0.1685 0.9023 0.9237; 0.3948 0.1114 0.1230; 0.3580 0.1126 0.3737; 0.3927 0.1128 0.6217; 0.3572 0.1099 0.8733; 0.3218 0.3484 0.1720; 0.4313 0.3449 0.4253; 0.3185 0.3454 0.6745; 0.4304 0.3442 0.9213; 0.3899 0.6114 0.1246; 0.3572 0.6126 0.3744; 0.3912 0.6120 0.6242; 0.3512 0.6154 0.8736; 0.3220 0.8465 0.1727; 0.4308 0.8469 0.4225; 0.3173 0.8452 0.6758; 0.4296 0.8483 0.9222; 0.6435 0.1367 0.1204; 0.6092 0.1377 0.3700; 0.6411 0.1407 0.6206; 0.6044 0.1378 0.8713; 0.5698 0.4021 0.1732; 0.6803 0.4047 0.4241; 0.5697 0.4075 0.6763; 0.6825 0.4109 0.9260; 0.6351 0.6343 0.1303; 0.6058 0.6394 0.3779; 0.6427 0.6403 0.6281; 0.5993 0.6389 0.8793; 0.5760 0.8972 0.1647; 0.6830 0.9046 0.4175; 0.5700 0.9048 0.6699; 0.6902 0.9052 0.9189; 0.8938 0.1157 0.1175; 0.8594 0.1101 0.3704; 0.8922 0.1132 0.6198; 0.8497 0.1236 0.8634; 0.8210 0.3456 0.1735; 0.9300 0.3443 0.4196; 0.8177 0.3483 0.6703; 0.9281 0.3563 0.9184; 0.8869 0.6114 0.1192; 0.8543 0.6137 0.3711; 0.8916 0.6053 0.6187; 0.8519 0.6471 0.8674; 0.8259 0.8480 0.1600; 0.9310 0.8428 0.4237; 0.8245 0.8473 0.6735"}}, "run_times": ["one phase's search with PET-MAD, and its r²SCAN+rVV10 relaxations in our DFT code, 5 runs (95 atoms): 528 to 656 s each on 4 vCPUs (AMD EPYC).", "one phase's search with PET-MAD, and its r²SCAN+rVV10 relaxations in our DFT code, 5 runs (95 atoms): 597 to 1,174 s each on 8 vCPUs (AMD EPYC).", "tighter r²SCAN+rVV10 relaxations of the phases in our DFT code, 5 runs (95 atoms): 39 to 142 s each on 8 vCPUs (AMD EPYC, Intel Xeon).", "one phase's r²SCAN+rVV10 relaxations in our DFT code as a clamped film, with starts and steps from PET-MAD, 5 runs (95 atoms): 142 to 768 s each on 8 vCPUs (AMD EPYC, Intel Xeon).", "r²SCAN+rVV10 single points in our DFT code, with a search for lower electronic states and Bader charges (95 atoms): 1,745 s on 8 vCPUs (Intel Xeon).", "the phases, bands and saddle relaxed again in r²SCAN, in our DFT code, with steps from PET-MAD (95 atoms): 1,087 s on 8 vCPUs (Intel Xeon).", "tighter r²SCAN relaxations of the phases in our DFT code (95 atoms): 523 s on 8 vCPUs (Intel Xeon).", "r²SCAN single points in our DFT code, with a search for lower electronic states (95 atoms): 775 s on 8 vCPUs (Intel Xeon).", "the phases, bands and saddle relaxed again in PBEsol, in our DFT code, with steps from PET-MAD (95 atoms): 2,876 s on 8 vCPUs (Intel Xeon).", "tighter PBEsol relaxations of the phases in our DFT code (95 atoms): 194 s on 8 vCPUs (Intel Xeon).", "PBEsol single points in our DFT code, with a search for lower electronic states (95 atoms): 358 s on 8 vCPUs (Intel Xeon).", "the phases, bands and saddle relaxed again in LDA, in our DFT code, with steps from PET-MAD (95 atoms): 5,429 s on 8 vCPUs (Intel Xeon).", "tighter LDA relaxations of the phases in our DFT code (95 atoms): 167 s on 8 vCPUs (Intel Xeon).", "LDA single points in our DFT code, with a search for lower electronic states (95 atoms): 211 s on 8 vCPUs (Intel Xeon).", "HSE06 single points in our DFT code, with a search for lower electronic states (95 atoms): 1,691 s on 16 vCPUs (AMD EPYC).", "HSE06 single points in our DFT code, with a search for lower electronic states, 3 runs (95 atoms): 12 to 31 s each on one H100."]}